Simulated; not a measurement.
{"formula": "C30H30N2O16Y2", "space_group": "P-1", "property": "band gap under pressure", "method": {"name": "r²SCAN+rVV10, from cells of slightly less and more volume with the shape and atoms relaxed, at 0 K", "program": "dft", "known_error": "In our tests of r²SCAN on nine mostly stiff crystals without moments, the gap's dE/d ln V was on average 1.0 eV from the measured one and its dE/dP 7 meV per GPa, though a soft crystal's error per GPa can be many times that."}, "notes": ["The remaining notes are on the crystal's structure and ground state.", "The gap in r²SCAN+rVV10 is typically 20 to 30% too narrow, by our tests."], "caution": "The crystal's structure or ground state is in some doubt; see the notes after the results.", "structure": {"cell": {"a": 8.499, "b": 10.203, "c": 10.746, "alpha": 61.94, "beta": 71.1, "gamma": 83.46}, "sites": [["N", "2i", 0.1219, 0.2252, 0.2925], ["H", "2i", 0.0883, 0.91, 0.5524], ["H", "2i", 0.0337, 0.7728, 0.5118], ["H", "2i", 0.0346, 0.3321, 0.8877], ["H", "2i", 0.0565, 0.1516, 0.1632], ["H", "2i", 0.0747, 0.4141, 0.6118], ["H", "2i", 0.1279, 0.7202, 0.6521], ["H", "2i", 0.1396, 0.1626, 0.7333], ["H", "2i", 0.1657, 0.0224, 0.2833], ["H", "2i", 0.2502, 0.6211, 0.9815], ["H", "2i", 0.2301, 0.4197, 0.6612], ["H", "2i", 0.2972, 0.9706, 0.8894], ["H", "2i", 0.2733, 0.1806, 0.1208], ["H", "2i", 0.3475, 0.3397, 0.175], ["H", "2i", 0.4688, 0.739, 0.6964], ["H", "2i", 0.5188, 0.9446, 0.7448], ["Y", "2i", 0.3688, 0.5653, 0.3411], ["C", "2i", 0.0415, 0.7962, 0.5986], ["C", "2i", 0.0173, 0.4063, 0.9364], ["C", "2i", 0.0791, 0.0911, 0.85], ["C", "2i", 0.0886, 0.892, 0.0862], ["C", "2i", 0.1405, 0.5691, 0.9894], ["C", "2i", 0.1576, 0.4744, 0.9258], ["C", "2i", 0.167, 0.9841, 0.9362], ["C", "2i", 0.1826, 0.7714, 0.1749], ["C", "2i", 0.1562, 0.14, 0.2105], ["C", "2i", 0.2323, 0.3249, 0.2652], ["C", "2i", 0.3258, 0.4449, 0.8473], ["C", "2i", 0.4478, 0.7637, 0.4409], ["C", "2i", 0.4844, 0.8533, 0.6107], ["C", "2i", 0.4757, 0.8852, 0.472], ["C", "2i", 0.5099, 0.9676, 0.6382], ["O", "2i", 0.1115, 0.6887, 0.3124], ["O", "2i", 0.1821, 0.4664, 0.5789], ["O", "2i", 0.2092, 0.398, 0.3348], ["O", "2i", 0.33, 0.7507, 0.1131], ["O", "2i", 0.3398, 0.3639, 0.7833], ["O", "2i", 0.3859, 0.7954, 0.3392], ["O", "2i", 0.4529, 0.502, 0.8423], ["O", "2i", 0.4845, 0.6313, 0.517]], "relaxed_in": "r²SCAN+rVV10", "starting_structure": "a measured one from the Crystallography Open Database"}, "values": {"gap_slope_with_pressure_meV_per_GPa": -116, "gap_slope_with_log_volume_eV": 1.8, "least_direct_gap_slope_with_log_volume_eV": 1.54, "hydrostatic_bulk_modulus_GPa": 15.5}, "ground_state": {"method": "r²SCAN+rVV10", "program": "dft", "energy_above_hull_meV_per_atom": 147, "band_gap_eV": 3.49, "magnetic_order": "none"}, "notes_on_the_results": {"notes": ["With 2% less and more volume (steps of 0.02 in ln V), and the shape and atoms relaxed, the pressure changes by +0.33 and −0.29 GPa, which is a bulk modulus of 15.5 GPa. Each 1% of volume changes a by −0.02%, b by 0.01% and c by 0.58%, and the angles too.", "The r²SCAN+rVV10 gap changes by −37 meV when squeezed and by +35 meV when stretched, so dE/d ln V is 1.80 eV and dE/dP is −116.1 meV per GPa.", "The least direct gap changes by −32 meV when squeezed and by +30 meV when stretched, so its dE/d ln V is 1.54 eV and its dE/dP is −99.1 meV per GPa.", "The remaining notes are on the crystal's structure and ground state.", "Its volume ends 6% smaller than in the measured structure from which it began."]}, "run_times": {"this_property": ["r²SCAN+rVV10 relaxation in a fixed cell, 11 runs (80 atoms, 60 k-points): from 66 s (8 steps) to 3.0 min (9 steps) on 16 vCPUs, summing to 26 min.", "r²SCAN+rVV10 single point with band energies, 3 runs (80 atoms, 18 k-points, bands at 66 k-points): 27 to 51 s each on 16 vCPUs, summing to 1.9 min.", "Together these used 7.3 vCPU-hours."]}}